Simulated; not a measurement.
{"formula": "KSbBr6", "space_group": "P4_2/m", "property": "relaxed structure and formation energy", "method": {"name": "r²SCAN+rVV10", "program": "dft"}, "notes": ["A learned potential took the relaxation's first steps, and DFT finished it. No distortion of lower symmetry was looked for, except any that an order of spins or orbitals brings, so the crystal may be unstable against one.", "The values with spin–orbit coupling rest on a further run, with no atom moved. All the others leave it out.", "The hull is built from a list of measured and predicted phases of these elements, in the same method. Most of those were relaxed by a learned potential and then loosely by DFT, which in a few left the potential's cell as it was.", "A label such as Br1 counts that element's sites, in the structure's order.", "The formation energy is relative to bcc K, rhombohedral Sb and solid Br₂.", "The gap of a halide in r²SCAN+rVV10 is typically 25 to 35% too narrow, by our tests."], "structure": {"cell": {"a": 6.947, "c": 11.487}, "sites": [["K", "2e", 0, 0, 0.25], ["Sb", "2c", 0, 0.5, 0], ["Br", "4j", 0.1992, 0.1835, 0], ["Br", "8k", 0.2321, 0.6283, 0.157]], "relaxed_in": "r²SCAN+rVV10", "before_relaxation": {"source": "a calculated one, made by putting other elements into a structure from the Materials Project or the Crystallography Open Database and relaxing it with the learned potential PET-OMat", "space_group": "P4_2/m", "cell": {"a": 7.39, "c": 12.071}, "sites": [["K", "2e", 0, 0, 0.25], ["Sb", "2c", 0, 0.5, 0], ["Br", "4j", 0.1837, 0.1972, 0], ["Br", "8k", 0.2167, 0.6245, 0.1523]]}}, "values": {"formation_energy_eV_per_atom": -0.864, "energy_above_hull_meV_per_atom": 10, "cohesive_energy_eV_per_atom": 2.44, "band_gap_eV": 1.33, "gap_is_direct": false, "least_direct_gap_eV": 1.37, "density_g_per_cm3": 3.84, "volume_Å3_per_atom": 34.65, "magnetic_order": "none", "formation_energy_with_spin_orbit_eV_per_atom": -0.862, "band_gap_with_spin_orbit_eV": 1.32, "least_direct_gap_with_spin_orbit_eV": 1.32, "dimensions_of_bonding": 3, "is_polar": false, "nearest_neighbours_Å": {"Sb–Br": 2.58, "K–Br": 3.23}, "neighbours": {"K": "8 Br (4 at 3.23 and 4 at 3.43 Å) [KBr₈ triangular dodecahedron]", "Sb": "6 Br (4 at 2.58 and 2 at 2.60 Å) [SbBr₆ octahedron]", "Br1": "1 Sb at 2.60 Å and 2 K at 3.43 Å", "Br2": "1 Sb at 2.58 Å and 1 K at 3.23 Å"}, "lowest_mixture_of_other_formulas": [{"formula": "K2SbBr6", "space_group": "P2_1/c", "share_of_atoms": 0.562, "formation_energy_eV_per_atom": -1.222, "structure_is_from": "Alexandria"}, {"formula": "SbBr3", "space_group": "Pnma", "share_of_atoms": 0.25, "formation_energy_eV_per_atom": -0.663, "structure_is_from": "the Materials Project"}, {"formula": "Br2", "share_of_atoms": 0.188}], "energy_above_that_mixture_meV_per_atom": -11}, "notes_on_the_results": {"notes": ["The crystal lies 10 meV per atom above another structure of this formula, one from Alexandria in space group C2/c. That structure has a formation energy of −0.874 eV per atom and 33.2 Å³ per atom, and is listed with 16 atoms in its primitive cell. On its own mesh of k-points, that structure's gap is 1.2 eV in r²SCAN+rVV10.", "No moments survive from a start with parallel spins.", "The band gap is indirect, from M to Γ. The least direct gap lies at Γ."], "on_the_method": {"known_error": "On compounds with a large volume per atom in our tests, it missed measured formation enthalpies by 0.06 eV per atom and volumes by 1.7% on average. Its competing phases and elements may have used any of our builds. Put on one zero, their energies agreed within 0.13 meV per atom in nine of ten, but about one magnetic run in fifty ended in another state."}}, "run_times": {"relaxation_and_ground_state": ["The learned potential PET-MAD, first guess at the structure, which DFT may not use (16 atoms): 11 s on 4 vCPUs (Intel Xeon).", "r²SCAN+rVV10 single point, 3 runs (16 atoms): from 14 s (18 k-points) to 39 s (16 k-points, spin-polarised) on 4 vCPUs (Intel Xeon), summing to 78 s.", "r²SCAN+rVV10 relaxation (16 atoms, 16 k-points, 7 steps): 12 s on 16 vCPUs (Intel Xeon).", "r²SCAN+rVV10 single point with band energies, 2 runs (16 atoms, 16 k-points): 6 s (bands at 40 k-points) and 6 s (bands at 19 k-points) on 16 vCPUs.", "r²SCAN+rVV10+SOC single point with band energies (16 atoms, 18 k-points, bands at 11 k-points): 22 s on 16 vCPUs (Intel Xeon).", "Together these used 18 vCPU-minutes."]}}